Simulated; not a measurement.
{"material": "amorphous Y₀.₈Ga₀.₂O₀.₉₁N₀.₃₉ on 4H-SiC", "family": "amorphous insulators on GaN and silicon carbide", "design": {"channel": "4H-SiC", "host": "Y", "guest": "Ga", "share": 0.2, "nitrogen": 0.3}, "what": "one cell of amorphous Y₀.₈Ga₀.₂O₀.₉₁N₀.₃₉", "formula": "Ga9Y37N18O42", "method": "Quenched from the melt with the learned potential PET-MAD, which also gave the vibrations, and relaxed with its cell in r²SCAN (our DFT code). The gap with vibrations is from one snapshot, so its difference from the gap at rest is noisy. A gap is at Γ. It passes over one filled level for every 20 anions, and up to as many empty ones that are spread over fewer than ten atoms. The optical permittivity is from r²SCAN in VASP.", "check_against_measurements": {"summary": "Barriers for holes were compared with 18 photoemission values from three groups, mostly of simple oxides on GaN. A change of insulator within one group's values was 0.63 eV off, against 1.03 eV for predicting no change, but among the metal oxides alone it was hardly better than predicting no change. Barriers for electrons failed the same check (1.6 eV off, no better than no change), and oxynitrides, the interface's own dipole and the other properties are unchecked.", "properties": {"barrier for holes": {"bar": "missed, with an error in a change of 0.63 eV, where 0.5 was allowed and predicting no change gives 1.03", "least_change_taken_as_resolved": "0.65 eV"}}, "failed": {"barrier for electrons": "an error in a change of 1.63 eV, against a bar of 0.50 and 1.60 for predicting no change"}}, "known_limit": "Against 12 measured cases on GaN and SiC, ten of this method's conduction edges were within about 0.8 eV, as often high as low. MgO's was about 3 eV too low, and that of an oxide of Al and Ti 1.5 eV too high. So a change in the barrier for electrons between insulators was no better than predicting none.", "caveats": ["By our own rule, a cell is partly crystallised if its cations' strongest Bragg peak is over half a perfect crystal's. Glassy ones have 0.15 to 0.4 of it, and some lie between.", "The hybrid's gaps of these glasses can miss those of real films by about 2 eV either way. Silica's is 9.9 eV against a measured 8.9 (Afanas'ev and Stesmans, 2000), and MgO's barriers on GaN are 2.3 eV for holes and 0.1 for electrons, against a measured 1.2 and 2.8 (Supardan and colleagues, 2019)."], "quench_ps": 13.8, "partly_crystallised": false, "density_g_cm3": 4.987, "optical_permittivity_zz": 4.503, "gap_ev": {"r2scan": 2.527, "hse06": 3.301, "dielectric_dependent_pbe0": 3.811, "dielectric_dependent_pbe0_with_vibrations": 3.727}, "cations": {"Ga": {"anions_around": 3.889, "median_bond_angstrom": 1.938}, "Y": {"anions_around": 5.946, "median_bond_angstrom": 2.312}}, "largest_force_left_ev_angstrom": 0.031, "structure_from_learned_potential": {"lattice_angstrom": [[11.743, 0.0, 0.0], [0.0, 11.743, 0.0], [0.0, 0.0, 11.743]], "sites_fractional": [["Ga", 0.8851, 0.7394, 0.1663], ["O", 0.3202, 0.7923, 0.1399], ["O", 0.9644, 0.9558, 0.8398], ["Ga", 0.5264, 0.2031, 0.7813], ["Y", 0.1334, 0.6371, 0.4572], ["O", 0.2148, 0.0416, 0.9703], ["N", 0.2811, 0.5883, 0.5621], ["Y", 0.6882, 0.4259, 0.6406], ["O", 0.743, 0.1213, 0.1887], ["O", 0.0159, 0.5366, 0.943], ["O", 0.0293, 0.6027, 0.62], ["O", 0.6389, 0.6008, 0.9516], ["O", 0.2572, 0.7764, 0.3814], ["N", 0.4246, 0.0272, 0.4986], ["Y", 0.8816, 0.9117, 0.4026], ["Ga", 0.2235, 0.4663, 0.2267], ["Y", 0.6873, 0.7044, 0.3431], ["O", 0.6326, 0.3996, 0.2744], ["Ga", 0.846, 0.8531, 0.8864], ["Y", 0.3348, 0.702, 0.9706], ["O", 0.8951, 0.3458, 0.2585], ["Ga", 0.4723, 0.2195, 0.0521], ["Y", 0.1455, 0.8477, 0.2431], ["Y", 0.2968, 0.1686, 0.8592], ["Y", 0.0194, 0.3725, 0.7179], ["O", 0.5267, 0.6192, 0.4162], ["O", 0.6555, 0.3238, 0.4878], ["Y", 0.5017, 0.9346, 0.7932], ["N", 0.377, 0.4993, 0.2288], ["O", 0.4613, 0.833, 0.9423], ["N", 0.7556, 0.786, 0.5122], ["O", 0.5784, 0.9352, 0.1051], ["Y", 0.5272, 0.1942, 0.5346], ["Y", 0.4184, 0.7107, 0.2821], ["N", 0.4463, 0.1271, 0.1859], ["Y", 0.8197, 0.5862, 0.8714], ["O", 0.0862, 0.3141, 0.5565], ["N", 0.868, 0.7419, 0.999], ["N", 0.6427, 0.5918, 0.708], ["Y", 0.5895, 0.9261, 0.5117], ["Ga", 0.0426, 0.6904, 0.9985], ["O", 0.8393, 0.422, 0.772], ["Ga", 0.3224, 0.088, 0.6218], ["Y", 0.9332, 0.121, 0.2207], ["Y", 0.2984, 0.3882, 0.5944], ["Y", 0.5894, 0.0243, 0.2636], ["O", 0.3807, 0.2835, 0.4382], ["Y", 0.0424, 0.33, 0.3701], ["N", 0.4994, 0.1134, 0.9181], ["O", 0.8016, 0.157, 0.9055], ["Y", 0.1583, 0.908, 0.8307], ["Y", 0.4635, 0.6308, 0.6042], ["Y", 0.7422, 0.2635, 0.3373], ["O", 0.3855, 0.639, 0.7847], ["Y", 0.4935, 0.4341, 0.3856], ["O", 0.0161, 0.1656, 0.0712], ["N", 0.3238, 0.2879, 0.0124], ["O", 0.6599, 0.0873, 0.4269], ["O", 0.3534, 0.5188, 0.9728], ["O", 0.9001, 0.9766, 0.5898], ["N", 0.7041, 0.927, 0.8771], ["O", 0.1416, 0.2003, 0.2997], ["N", 0.1641, 0.7374, 0.9059], ["N", 0.6046, 0.3392, 0.7793], ["N", 0.0416, 0.6923, 0.1622], ["O", 0.7912, 0.8348, 0.2532], ["N", 0.1257, 0.3923, 0.131], ["O", 0.8092, 0.6027, 0.2225], ["O", 0.1193, 0.262, 0.8573], ["Y", 0.7937, 0.0522, 0.73], ["N", 0.5579, 0.3659, 0.031], ["Y", 0.732, 0.3274, 0.9157], ["Y", 0.9548, 0.4876, 0.1383], ["Y", 0.3766, 0.9691, 0.0819], ["O", 0.9365, 0.1872, 0.7153], ["Y", 0.1914, 0.1883, 0.1215], ["Y", 0.6614, 0.5084, 0.1295], ["O", 0.9153, 0.1689, 0.4064], ["O", 0.9954, 0.9591, 0.2623], ["O", 0.5464, 0.8137, 0.6536], ["O", 0.5483, 0.8505, 0.3476], ["O", 0.4792, 0.4457, 0.5878], ["O", 0.8091, 0.4553, 0.0223], ["O", 0.137, 0.8135, 0.6658], ["Y", 0.3016, 0.1181, 0.3638], ["Y", 0.6718, 0.0612, 0.0058], ["O", 0.5761, 0.6774, 0.1743], ["N", 0.1912, 0.0553, 0.5234], ["Y", 0.9906, 0.1366, 0.8981], ["N", 0.3164, 0.9798, 0.7448], ["Y", 0.0188, 0.1252, 0.5564], ["O", 0.2451, 0.0071, 0.2141], ["Y", 0.1848, 0.4223, 0.9485], ["Y", 0.9561, 0.7787, 0.6192], ["Y", 0.5135, 0.5068, 0.8491], ["Ga", 0.6984, 0.728, 0.6518], ["N", 0.3857, 0.2243, 0.6893], ["O", 0.6095, 0.0836, 0.6841], ["O", 0.1925, 0.4451, 0.7525], ["O", 0.8324, 0.7472, 0.7586], ["Ga", 0.4101, 0.4211, 0.0861], ["Y", 0.6283, 0.7789, 0.0209], ["O", 0.0176, 0.7936, 0.4401], ["Y", 0.1948, 0.6303, 0.7267], ["Y", 0.2619, 0.8838, 0.5435], ["O", 0.1329, 0.49, 0.353]]}, "structure_after_r2scan": {"lattice_angstrom": [[11.3, 0.213, -0.135], [0.213, 12.048, -0.229], [-0.135, -0.229, 11.85]], "sites_fractional": [["Ga", 0.8833, 0.7407, 0.1656], ["O", 0.3174, 0.7968, 0.1398], ["O", 0.9682, 0.9476, 0.8428], ["Ga", 0.5318, 0.2006, 0.7821], ["Y", 0.1322, 0.6376, 0.4495], ["O", 0.2096, 0.0477, 0.9638], ["N", 0.2747, 0.573, 0.5587], ["Y", 0.686, 0.4141, 0.6393], ["O", 0.7433, 0.1246, 0.1958], ["O", 0.0188, 0.5424, 0.94], ["O", 0.0241, 0.6157, 0.6002], ["O", 0.6304, 0.6022, 0.9497], ["O", 0.2593, 0.7735, 0.3809], ["N", 0.4329, 0.0419, 0.4837], ["Y", 0.8603, 0.9115, 0.4067], ["Ga", 0.2229, 0.469, 0.2247], ["Y", 0.6871, 0.6874, 0.344], ["O", 0.6505, 0.4594, 0.3002], ["Ga", 0.8473, 0.8478, 0.8851], ["Y", 0.3422, 0.6996, 0.9743], ["O", 0.8945, 0.361, 0.2487], ["Ga", 0.4767, 0.2116, 0.0608], ["Y", 0.1421, 0.8517, 0.2457], ["Y", 0.3016, 0.1628, 0.8548], ["Y", 0.0201, 0.3521, 0.7307], ["O", 0.5177, 0.6261, 0.4252], ["O", 0.6497, 0.314, 0.4722], ["Y", 0.5064, 0.9321, 0.7977], ["N", 0.381, 0.4979, 0.2294], ["O", 0.4512, 0.8388, 0.941], ["N", 0.7601, 0.7722, 0.5134], ["O", 0.5819, 0.9391, 0.1036], ["Y", 0.5252, 0.1947, 0.5359], ["Y", 0.4157, 0.7121, 0.281], ["N", 0.439, 0.1266, 0.1906], ["Y", 0.8167, 0.5817, 0.8673], ["O", 0.0835, 0.3133, 0.5613], ["N", 0.8582, 0.7432, 0.9999], ["N", 0.651, 0.5841, 0.7053], ["Y", 0.5791, 0.9123, 0.5105], ["Ga", 0.0434, 0.6918, 0.998], ["O", 0.8415, 0.4146, 0.7735], ["Ga", 0.3241, 0.0818, 0.6122], ["Y", 0.9446, 0.1243, 0.2343], ["Y", 0.2945, 0.3826, 0.5955], ["Y", 0.5982, 0.0144, 0.2689], ["O", 0.3755, 0.29, 0.4392], ["Y", 0.0343, 0.3416, 0.3801], ["N", 0.5051, 0.1147, 0.917], ["O", 0.806, 0.1513, 0.9072], ["Y", 0.1679, 0.9008, 0.8313], ["Y", 0.4562, 0.6311, 0.6054], ["Y", 0.737, 0.2919, 0.3078], ["O", 0.3804, 0.6368, 0.7831], ["Y", 0.4904, 0.4429, 0.394], ["O", 0.0102, 0.1647, 0.0767], ["N", 0.3342, 0.2909, 0.0097], ["O", 0.6977, 0.0228, 0.4289], ["O", 0.3699, 0.5169, 0.9755], ["O", 0.9039, 0.9789, 0.5903], ["N", 0.7036, 0.9285, 0.8744], ["O", 0.1314, 0.2133, 0.2943], ["N", 0.1651, 0.7342, 0.9059], ["N", 0.6062, 0.3358, 0.784], ["N", 0.0476, 0.7002, 0.1604], ["O", 0.7788, 0.8263, 0.2547], ["N", 0.1333, 0.395, 0.1194], ["O", 0.8151, 0.6069, 0.2147], ["O", 0.1212, 0.2626, 0.8704], ["Y", 0.799, 0.0478, 0.7353], ["N", 0.5802, 0.3457, 0.0645], ["Y", 0.7386, 0.3223, 0.9222], ["Y", 0.9613, 0.4928, 0.1372], ["Y", 0.3687, 0.9681, 0.0862], ["O", 0.9458, 0.1778, 0.7212], ["Y", 0.191, 0.2076, 0.1171], ["Y", 0.6622, 0.5145, 0.1258], ["O", 0.9035, 0.2034, 0.4054], ["O", 0.983, 0.9611, 0.2779], ["O", 0.5479, 0.8069, 0.657], ["O", 0.5426, 0.8428, 0.3431], ["O", 0.4844, 0.446, 0.5948], ["O", 0.8124, 0.46, 0.0166], ["O", 0.1386, 0.8079, 0.6733], ["Y", 0.2988, 0.122, 0.3571], ["Y", 0.6794, 0.0605, 0.0093], ["O", 0.572, 0.6792, 0.1682], ["N", 0.1846, 0.0628, 0.5135], ["Y", 0.0046, 0.1256, 0.9054], ["N", 0.3142, 0.9862, 0.7373], ["Y", 0.0061, 0.1308, 0.5491], ["O", 0.2327, 0.008, 0.2137], ["Y", 0.1958, 0.4252, 0.9444], ["Y", 0.9496, 0.7838, 0.6176], ["Y", 0.5115, 0.5098, 0.837], ["Ga", 0.7003, 0.7171, 0.6501], ["N", 0.3851, 0.2201, 0.6859], ["O", 0.6127, 0.0845, 0.6831], ["O", 0.1897, 0.4429, 0.7538], ["O", 0.837, 0.7405, 0.7606], ["Ga", 0.4203, 0.4153, 0.088], ["Y", 0.634, 0.7795, 0.0283], ["O", 0.0392, 0.8137, 0.4527], ["Y", 0.1823, 0.6241, 0.7232], ["Y", 0.2146, 0.885, 0.5317], ["O", 0.1094, 0.4985, 0.3339]]}, "run_times": ["r²SCAN and HSE06 on the channel's crystal in our DFT code (8 atoms): 8 s on 16 vCPUs (Intel Xeon).", "melt, quench and vibrations of the glass with PET-MAD, 6 runs (106 atoms): 1,852 to 4,318 s each on 4 vCPUs (AMD EPYC).", "r²SCAN relaxation of the glass in our DFT code, 6 runs (106 atoms): 170 to 486 s each on 16 vCPUs (Intel Xeon).", "levels of the glass in our DFT code, once with HSE06 and twice with dielectric-dependent PBE0, 6 runs (106 atoms): 339 to 698 s each on 16 vCPUs (Intel Xeon).", "melt and quench of the insulator on the channel with PET-MAD, 10 runs (282 atoms): 1,241 to 2,093 s each on 16 vCPUs (AMD EPYC).", "r²SCAN relaxation of the stack in our DFT code, 10 runs (378 atoms): 230 to 674 s each on 16 vCPUs (Intel Xeon)."]}